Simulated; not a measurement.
{"formula": "ZrIrCuSn", "space_group": "F-43m", "property": "orbital make-up of the electronic states", "method": {"name": "r²SCAN, with Löwdin's projections of the states", "program": "our DFT code", "known_error": "In our tests on 61 crystals, our DFT code and VASP agreed within 0.05 eV on a centre and 1 point on a share nine times in ten, but another choice of orbitals often changes a share by 10 to 60% of itself, and typically moves a centre by 0.1 eV, or by 0.3 for an early metal's d and 0.7 for a metal's p."}, "notes": ["Our DFT code projects the states on free atoms' orbitals, made orthogonal by Löwdin's method, and our own script averages over energy, so counts and shares are approximate.", "A shell's centre is the mean energy of the middle 80% of its filled states, over all its element's atoms, and its marks are the means around their 10% and 90% points. Its count includes its share of the bonds, so a formally empty shell has one too.", "Energies are from the valence-band top, and states are counted down to −12 eV, or −17 for Zr 4d, Sn 5s and Sn 5p. A shell may have gaps between its marks, so its centre is a mean and needn't be a level. Weight in a distant band can pull a mark far out, and the centre too.", "The shares of the highest filled and the lowest empty state are means over any states that are degenerate with them. Those within 0.3 eV can differ, since a flatter band nearby can outweigh that state.", "The rest of the states lies in shells that aren't named, such as most elements' outer s, or in no orbital, as between the atoms. Most metals' empty p shells aren't projected on, so their neighbours' counts and shares take in part of that weight.", "These states are calculated without spin–orbit coupling, which would split Ir 5d and Sn 5p.", "The remaining notes are on the crystal's structure and ground state.", "In an intermetallic compound, boride, carbide or silicide of a transition metal, the gap in r²SCAN can be too wide as well as too narrow."], "values": {"filled_shells": {"Zr 4d": {"electrons_per_atom": 3.2, "centre_eV": -2.77, "lower_mark_eV": -6.0, "upper_mark_eV": -0.4}, "Ir 5d": {"electrons_per_atom": 8.1, "centre_eV": -2.97, "lower_mark_eV": -4.9, "upper_mark_eV": -1.3}, "Cu 3d": {"electrons_per_atom": 9.8, "centre_eV": -3.21, "lower_mark_eV": -4.1, "upper_mark_eV": -2.0}, "Sn 5s": {"electrons_per_atom": 1.3, "centre_eV": -8.74, "lower_mark_eV": -10.0, "upper_mark_eV": -3.7}, "Sn 5p": {"electrons_per_atom": 3.1, "centre_eV": -4.0, "lower_mark_eV": -6.2, "upper_mark_eV": -0.7}}, "shares_within_0.3_eV_of_the_valence_band_top_percent": {"Zr 4d": 44, "Ir 5d": 19, "Sn 5p": 17, "Cu 3d": 14, "Sn 5s": 1, "the rest": 6}, "shares_within_0.3_eV_of_the_conduction_band_bottom_percent": {"Ir 5d": 50, "Zr 4d": 23, "Sn 5p": 8, "Sn 5s": 2, "the rest": 17}, "shares_of_the_highest_filled_state_percent": {"Zr 4d": 61, "Cu 3d": 17, "Sn 5p": 14, "Ir 5d": 2, "the rest": 5}, "shares_of_the_lowest_empty_state_percent": {"Ir 5d": 62, "Zr 4d": 18, "Sn 5p": 3, "the rest": 17}}, "structure": {"cell": {"a": 6.468}, "sites": [["Zr", "4a", 0, 0, 0], ["Ir", "4c", 0.25, 0.25, 0.25], ["Cu", "4d", 0.75, 0.75, 0.75], ["Sn", "4b", 0.5, 0.5, 0.5]], "relaxed_in": "r²SCAN", "starting_structure": "a calculated one from the Open Quantum Materials Database"}, "ground_state": {"method": "r²SCAN", "program": "our DFT code", "energy_above_hull_meV_per_atom": 97, "magnetic_order": "none"}, "run_times": {"this_property": ["Our DFT code, r²SCAN single point with density of states (4 atoms, 8×8×8 k-mesh, 15×15×15 k-mesh for the density of states): 15 s on 4 vCPUs (Intel Xeon)."]}}